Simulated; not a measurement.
{"formula": "Ca2Ir4GeP3", "space_group": "P-4m2", "property": "plasma frequency and Fermi velocity", "method": {"name": "r²SCAN", "program": "The DFT code and BoltzTraP2 26.3.1", "known_error": "In our tests on 28 metals, its plasma frequencies missed the measured ones by 13% in the median and were mostly too high, most of all in the magnets Fe and FeSn, at 1.7 and 2.6 times the measured."}, "notes": ["BoltzTraP2 interpolated the bands from 312 irreducible k-points. The sums over the Fermi surface are at 300 K, without spin–orbit coupling. The plasma frequency is Drude's, unscreened. All electrons are taken to have one mean free path λ, which isn't calculated. Correlations that make electrons heavier are left out."], "structure": {"cell": {"a": 4.092, "c": 9.815}, "sites": [["Ca", "2g", 0, 0.5, 0.2532], ["Ir", "1a", 0, 0, 0], ["Ir", "1b", 0.5, 0.5, 0], ["Ir", "2g", 0, 0.5, 0.6306], ["Ge", "1c", 0.5, 0.5, 0.5], ["P", "1d", 0, 0, 0.5], ["P", "2g", 0, 0.5, 0.8656]], "relaxed_in": "r²SCAN", "starting_structure": "a calculated one from the Alexandria database"}, "values": {"plasma_frequency_eV": 3.7, "rms_fermi_velocity_1e5_m_per_s": 5.42, "resistivity_times_mean_free_path_1e-16_ohm_m2": 20.0, "lowest_plasma_frequency_eV": 1.84, "highest_plasma_frequency_eV": 4.35, "resistivity_times_mean_free_path_along_best_axis_1e-16_ohm_m2": 14.5, "resistivity_times_mean_free_path_along_worst_axis_1e-16_ohm_m2": 87.1}, "ground_state": {"method": "r²SCAN", "program": "dft", "energy_above_hull_meV_per_atom": 105, "magnetic_order": "none"}, "notes_on_the_results": {"notes": ["The plasma frequency is 4.35 eV in the ab plane and 1.84 along c, with a root mean square of 3.70. On their own k-mesh, these sums have 0.29 states per eV and atom at the Fermi level.", "The resistivity times λ is 14.5 × 10⁻¹⁶ Ω m² in the ab plane and 87.1 along c, with a harmonic mean of 20.0."]}, "run_times": {"this_property": ["r²SCAN single point with band energies (10 atoms, 256 k-points, bands at 56 k-points): 29 s on 4 vCPUs (Intel Xeon).", "r²SCAN single point with band energies, 4 runs (10 atoms, 256 k-points): from 12 s (bands at 135 k-points) to 22 s (bands at 320 k-points) on 16 vCPUs (AMD EPYC), summing to 67 s.", "BoltzTraP2, band interpolation and Boltzmann transport, 3 runs (10 atoms, 6 bands): from 3 s (56 irreducible k-points) to 4 s (312 irreducible k-points) on 4 vCPUs (Intel Xeon), summing to 11 s.", "Together these used 21 vCPU-minutes."]}}